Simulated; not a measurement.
{"formula": "Mn6NiPdN2", "space_group": "P4/mmm", "property": "magnetic moments under pressure", "method": {"name": "r²SCAN, from cells of slightly less and more volume with the shape and atoms relaxed, at 0 K", "program": "dft", "known_error": "In our tests of r²SCAN on three strongly magnetic metals, the net moment's fall with pressure was within 12% of the measured one in two of them, but three times too small in YFe₂, and in 29 crystals whose d ln m/d ln V was 1 or more, another meta-GGA found no magnetic order in half, and typically differed by a factor of two in the rest."}, "notes": ["r²SCAN can give V, Cr or Mn moments that are too large, or that the real metal lacks, and may then make it far too soft. In one test, on ten metals in which a third or more of the atoms were of those elements and had at least 1 μB, three bulk moduli were 24 to 43% below the measured ones, and the rest within 18%.", "The remaining notes are on the crystal's structure and ground state.", "r²SCAN can give a metal moments that are too large, or that the real one lacks, and can choose the wrong order.", "r²SCAN's large moments on Mn made several metals' volumes over 5% too large in our tests."], "caution": "The crystal's structure or ground state is in some doubt; see the notes after the results.", "structure": {"cell": {"a": 3.95, "c": 7.777}, "sites": [["Mn", "1a", 0, 0, 0], ["Mn", "1b", 0, 0, 0.5], ["Mn", "4i", 0, 0.5, 0.2405], ["Ni", "1c", 0.5, 0.5, 0], ["Pd", "1d", 0.5, 0.5, 0.5], ["N", "2g", 0, 0, 0.2488]], "relaxed_in": "r²SCAN", "starting_structure": "a calculated one, made by putting other elements into a structure from the Materials Project or the Crystallography Open Database and relaxing it with the learned potential PET-OMat"}, "values": {"log_moment_slope_with_log_volume": 0.74, "hydrostatic_bulk_modulus_GPa": 136}, "ground_state": {"method": "r²SCAN", "program": "dft", "energy_above_hull_meV_per_atom": 27, "magnetic_order": "ferrimagnetic"}, "notes_on_the_results": {"notes": ["With 2% less and more volume (steps of 0.02 in ln V), and the shape and atoms relaxed, in the same magnetic order, the pressure changes by +2.84 and −2.62 GPa, which is a bulk modulus of 136 GPa. Each 1% of volume changes a by 0.35% and c by 0.30%.", "The integral of the spin density's size, which is 2.33 μB per atom, changes by −1.51% when squeezed and by +1.44% when stretched, so d ln m/d ln V is 0.74. The net moment changes by −0.035 and +0.009 μB per formula unit.", "The remaining notes are on the crystal's structure and ground state.", "In its magnetic order, a distortion shifts atoms by up to 0.05 Å, which is averaged out in the structure that is given."]}, "run_times": {"this_property": ["r²SCAN relaxation in a fixed cell, 5 runs (10 atoms, 810 k-points, spin-polarised): from 25 s (1 step) to 81 s (4 steps) on 16 vCPUs (Intel Xeon), summing to 4.0 min."]}}